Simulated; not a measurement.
{"formula": "LaAu5Zn", "space_group": "I-4m2", "property": "optical response and colour of a metal", "method": {"name": "r²SCAN", "program": "dft", "known_error": "In our tests on 21 metals, its reflectance near 633 nm missed the measured one by 4 percentage points in the median, but by 19 to 28 in copper, TiN and AuAl₂, and in an earlier test by 38 in VN."}, "notes": ["The spectrum is that of independent particles, without local fields or spin–orbit coupling. The free electrons' damping isn't calculated, but taken as 0.1 eV. The transitions between bands are smeared by 0.1 eV, and their lifetimes, which would smooth peaks and dips, are left out.", "A reflectance is a flat surface's at normal incidence, and the colour is that of its mirror reflection in daylight. They and ε are means over polarisations. The film is free-standing and has that mean ε, and the sunlight is AM1.5G. The sphere is far smaller than the wavelength, and a value for a range is a mean over photon energy.", "r²SCAN puts the filled d bands of Au too high, so any transitions from them begin too low, in a true metal by some tenths of an eV. r²SCAN misplaces the f levels of La, so the transitions from or to them are unreliable.", "The lowest plasmon is taken as the first energy at which ε₁ rises through zero with an ε₂ under 2, or under 5 if that zero is sharp. The strongest peak of energy loss can lie far higher. Over 8 eV ε₁ often grazes zero, so the plasmon can be many eV wide, and another zero could have counted. Its energy hasn't been tested against measurement."], "structure": {"cell": {"a": 7.16, "c": 5.345}, "sites": [["La", "2a", 0, 0, 0], ["Au", "2c", 0, 0.5, 0.25], ["Au", "8g", 0.3041, 0.3041, 0], ["Zn", "2d", 0, 0.5, 0.75]], "relaxed_in": "r²SCAN", "starting_structure": "a calculated one, made by putting other elements into a structure from the Materials Project or the Crystallography Open Database and relaxing it with the learned potential PET-OMat"}, "values": {"unscreened_plasma_energy_of_free_electrons_eV": 4.2, "polarisation_of_plasmon_and_onset": "none, as they are those of the mean ε", "lowest_plasmon_eV": 21.22, "interband_onset_eV": null, "reflectance_percent": {"450 nm": 50, "550 nm": 61, "633 nm": 64, "650 nm": 63}, "permittivity_at_633_nm": {"ε1": -8.6, "ε2": 20}, "interband_ε2": {"0.5 eV": 98, "0.75 eV": 50, "1 eV": 38, "1.25 eV": 25, "1.5 eV": 22, "2 eV": 18, "3 eV": 9.3, "5 eV": 6.5}, "plasmonic_quality_−ε1/ε2_at_633_nm": 0.44, "colour_CIELAB": {"L*": 82, "a*": 1, "b*": 10, "C*": 10}, "sunlight_absorbed_by_an_opaque_piece_percent": 37, "daylight_through_a_10_nm_film_percent": 30, "width_of_hyperbolic_range_eV": 0.0, "absorption_of_a_small_sphere_in_water_um2_per_um3": {"400 to 700 nm": 22, "700 to 1350 nm": 5.3}, "mean_interband_ε2_from_800_to_2500_nm": 41}, "ground_state": {"method": "r²SCAN", "program": "dft", "energy_above_hull_meV_per_atom": 2, "magnetic_order": "none"}, "notes_on_the_results": {"notes": ["The mean ε₁ first rises through zero at 3.40 eV, but with an ε₂ of 9.2 that is too damped to count as a plasmon. The lowest zero that is sharp, or has little loss, is the plasmon at 21.22 eV.", "The mean ε₂ of the transitions between bands is already over 1 at 0.3 eV, the lowest energy that is looked at, so no onset is given. A clear window, in which it stays under 1 just above the plasmon, is looked for only where the plasmon lies under 5 eV.", "At 633 nm, depending on the polarisation, it reflects 65% across c and 62% along c, a contrast of 3 points.", "The absorption of a small sphere of it in water has no strong, clear peak between 0.5 and 5 eV, but rises to 75 μm² per μm³ by 5 eV. The sphere's plasmon needs ε₁ near −3.5 and a small ε₂.", "From 3.16 eV to 3.67 eV, ε₁ is negative for one polarisation and positive for another, and that is the widest of several such stretches. But to count as hyperbolic it has to be larger in size than ε₂ in both, and no such range is 0.05 eV wide. Within that stretch it comes nearest at 3.36 eV, where ε is 1.5 + 8.9i across c and −3.3 + 9.4i along c."]}, "run_times": {"this_property": ["r²SCAN single point with independent-particle optics (7 atoms, 8×8×8 k-mesh, 52 empty bands, k·p interpolation between the k-points): 22 min on 4 vCPUs (AMD EPYC)."]}}